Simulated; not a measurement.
{"formula": "C6H3ClN3S2Se2", "space_group": "P2_12_12_1", "property": "relaxed structure and formation energy", "method": {"name": "r²SCAN+rVV10", "program": "dft", "known_error": "On molecular and organic crystals with hydrogen in our tests, none with a Hubbard U, it put 14 formation energies 0.1 eV per atom below their measured enthalpies, and made volumes 5% too small, on average. Its competing phases and elements may have used any of our builds. Put on one zero, their energies agreed within 0.13 meV per atom in nine of ten, but about one magnetic run in fifty ended in another state."}, "notes": ["The cohesive energy is relative to free atoms, and not to free molecules.", "An organic compound can lie far above the hull and still keep, since its bonds change only over high barriers.", "The groups are judged by their atoms' distances, and leave out bonds to metals.", "A label such as C1 counts that element's sites, in the structure's order.", "r²SCAN+rVV10 can choose the wrong magnetic order, or give one to a crystal that really has none."], "caution": "Some of these results are doubtful; see the notes after them.", "values": {"formation_energy_eV_per_atom": 0.152, "energy_above_hull_meV_per_atom": 355, "cohesive_energy_eV_per_atom": 4.58, "band_gap_eV": 0.4, "gap_is_direct": false, "least_direct_gap_eV": 0.48, "density_g_per_cm3": 2.54, "volume_Å3_per_atom": 14.4, "magnetic_order": "antiferromagnetic", "kind_of_order_is_decided_in_this_method": true, "net_moment_μB_per_formula_unit": 0.0, "covalent_groups_of_non_metals_per_formula_unit": {"C6H3ClN3S2Se2": 1}, "dimensions_of_bonding": 0, "is_polar": false, "nearest_neighbours_Å": {"C–H": 1.09, "C–N": 1.31, "C–C": 1.38, "N–S": 1.65, "C–Cl": 1.72, "C–Se": 1.87}, "neighbours": {"C1": "2 C at 1.38 Å (120° apart) and 1 Cl at 1.72 Å", "C2": "3 H at 1.09 Å and 1 N at 1.46 Å", "C3 and C6": "2 N at 1.31 to 1.39 Å and 1 C at 1.43 Å", "C4 and C5": "2 C at 1.38 to 1.43 Å (120° apart) and 1 Se at 1.87 to 1.88 Å", "H1, H2 and H3": "1 C at 1.09 Å", "N1": "3 C (1 at 1.38, 1 at 1.39 and 1 at 1.46 Å)", "N2 and N3": "1 C at 1.31 Å and 1 S at 1.65 Å (C–N–S 117 to 118°)", "Se1 and Se2": "1 C at 1.87 to 1.88 Å and 1 S at 2.26 to 2.28 Å (C–Se–S 86°)", "S1 and S2": "1 N at 1.65 Å and 1 Se at 2.26 to 2.28 Å (N–S–Se 98 to 99°)", "Cl": "1 C at 1.72 Å"}, "lowest_mixture_of_other_formulas": [{"formula": "C", "share_of_atoms": 0.353}, {"formula": "NH4Cl", "space_group": "P-43m", "share_of_atoms": 0.221, "formation_energy_eV_per_atom": -0.706, "structure_is_from": "the Materials Project"}, {"formula": "N2", "space_group": "P4_2/mnm", "share_of_atoms": 0.132, "formation_energy_eV_per_atom": -0.047, "structure_is_from": "the Materials Project"}, {"formula": "S", "share_of_atoms": 0.118}, {"formula": "Se", "share_of_atoms": 0.114}, {"formula": "(NH4)2SeCl6", "space_group": "Fm-3m", "share_of_atoms": 0.062, "formation_energy_eV_per_atom": -0.662, "structure_is_from": "our own calculations"}], "energy_above_that_mixture_meV_per_atom": 355}, "measured": ["Measured at 295 K: a = 4.193 Å, b = 15.141 Å and c = 16.153 Å (Leitch et al., Journal of the American Chemical Society, 2009; COD 4104400). The relaxed volume is 4.5% smaller. In the measured cell, the relaxed fractional coordinates put every atom but H within 0.10 Å of its measured place, and every H within 0.23 Å. A measured place of H is often rough, above all where it was found with X-rays, which hardly see H and put it too near the atom that it is bonded to.", "Measured: volume 15.08 Å³/atom (295 K, diffraction)."], "structure": {"cell": {"a": 4.121, "b": 14.904, "c": 15.939}, "sites": [["C", "4a", 0.0155, 0.0951, 0.3045], ["C", "4a", 0.0613, 0.8623, 0.4576], ["C", "4a", 0.1291, 0.5174, 0.0659], ["C", "4a", 0.1338, 0.5958, 0.1177], ["C", "4a", 0.1845, 0.0201, 0.2778], ["C", "4a", 0.2066, 0.9429, 0.3307], ["H", "4a", 0.0344, 0.3059, 0.0785], ["H", "4a", 0.0817, 0.3728, 0.986], ["H", "4a", 0.1866, 0.1515, 0.9741], ["N", "4a", 0.0452, 0.9434, 0.4068], ["N", "4a", 0.1248, 0.128, 0.8096], ["N", "4a", 0.2127, 0.487, 0.4948], ["Se", "4a", 0.112, 0.9902, 0.6735], ["Se", "4a", 0.1463, 0.3047, 0.5727], ["S", "4a", 0.0518, 0.6272, 0.7831], ["S", "4a", 0.0264, 0.3956, 0.4619], ["Cl", "4a", -0.0113, 0.1881, 0.2406]], "relaxed_in": "r²SCAN+rVV10", "before_relaxation": {"source": "a measured one from the Crystallography Open Database", "space_group": "P2_12_12_1", "cell": {"a": 4.193, "b": 15.141, "c": 16.153}, "sites": [["C", "4a", 0.0258, 0.0955, 0.3064], ["C", "4a", 0.0442, 0.8646, 0.4571], ["C", "4a", 0.1202, 0.5185, 0.0662], ["C", "4a", 0.121, 0.5963, 0.1174], ["C", "4a", 0.188, 0.0209, 0.279], ["C", "4a", 0.2011, 0.9441, 0.3301], ["H", "4a", 0.051, 0.3169, 0.0733], ["H", "4a", 0.075, 0.3748, 0.9931], ["H", "4a", 0.2399, 0.1505, 0.971], ["N", "4a", 0.0421, 0.9448, 0.4061], ["N", "4a", 0.14, 0.1267, 0.8083], ["N", "4a", 0.2279, 0.4848, 0.4952], ["Se", "4a", 0.1076, 0.9886, 0.6772], ["Se", "4a", 0.1616, 0.3061, 0.5725], ["S", "4a", 0.0358, 0.6246, 0.7832], ["S", "4a", 0.0446, 0.3935, 0.4643], ["Cl", "4a", 0.0081, 0.1879, 0.244]]}}, "notes_on_the_results": {"notes": ["DFT reaches this structure both by itself and after a learned potential has taken the relaxation's first steps. No distortion of lower symmetry was looked for, except any that an order of spins or orbitals brings, so the crystal may be unstable against one.", "The hull is built from a list of measured and predicted phases of these elements, in the same method. Most of those were relaxed by a learned potential and then loosely by DFT, which in a few left the potential's cell as it was. Unlike the crystal, the competing phases and elements weren't searched for opposed orders of spins that no one atom holds, which could lower some of them.", "The strongest bonds, judged by their lengths, form separate C₆H₃N₃Se₂S₂Cl groups, and the shortest contact between those is H–H at 2.60 Å. Between atoms other than H it is N–Se at 3.17 Å.", "The formation energy is relative to graphite, H₂ molecules, N₂ molecules, trigonal Se, orthorhombic S₈ and Cl₂ molecules.", "Another structure of this formula, in space group P2_1/c, made of separate C₆H₃N₃Se₂S₂Cl molecules whose atoms are bonded differently, lies 14 meV per atom below the crystal. That structure has a formation energy of 0.138 eV per atom and 13.4 Å³ per atom, and is listed with 68 atoms in its primitive cell. On its own mesh of k-points, that structure's gap is 0.1 eV in r²SCAN+rVV10 (a full calculation may find another magnetic order, and a gap that differs by about 1 eV).", "The relaxed crystal is itself among the listed phases, and the Materials Project or the COD lists a sample in its space group.", "Each spin is spread over several atoms or lies between them. The spin density's absolute value adds up to 1.34 μB per formula unit, and the moments within atomic spheres, without their signs, to 0.49. The state that counts as parallel spins has a net moment of 1.00 μB per formula unit, though part of that state's own spin density is opposed, so that its absolute value adds up to 1.43.", "The band gap is indirect, from the zone-boundary point k = (0.5, 0, 0.5) to the zone-boundary point k = (0, 0, 0.5). The least direct gap lies at the zone-boundary point k = (0, 0, 0.5). Here k is in the reciprocal axes of the conventional cell.", "In r²SCAN+rVV10, a gap as narrow as this crystal's is often half the real one, or less."]}, "run_times": {"relaxation_and_ground_state": ["The learned potential PET-MAD, first guess at the structure, which DFT may not use (68 atoms): 30 s on 4 vCPUs (Intel Xeon).", "r²SCAN+rVV10 single point, 15 runs: from 14 s (68 atoms, 12 k-points, light settings) to 80 s (136 atoms, 8 k-points, spin-polarised, light settings) on 16 vCPUs (Intel Xeon), summing to 11 min.", "r²SCAN+rVV10 relaxation, 7 runs (68 atoms): from 62 s (8 k-points, spin-polarised, 7 steps) to 6.2 min (40 k-points, 10 steps) on 16 vCPUs (Intel Xeon), summing to 18 min.", "r²SCAN+rVV10 single point, 17 runs (spin-polarised): from 34 s (68 atoms, 6 k-points, light settings) to 11 min (68 atoms, 40 k-points) on 4 vCPUs (Intel Xeon), summing to 41 min.", "r²SCAN+rVV10 single point, 17 runs (spin-polarised): from 28 s (136 atoms, 6 k-points, light settings) to 14 min (136 atoms, 20 k-points) on 16 vCPUs (Intel Xeon), summing to 49 min.", "r²SCAN+rVV10 relaxation (68 atoms, 40 k-points, spin-polarised, 8 steps): 2.7 min on 16 vCPUs (Intel Xeon).", "r²SCAN+rVV10 single point with band energies, 3 runs (68 atoms, 40 k-points, spin-polarised): from 3.5 min (bands at 81 k-points) to 6.6 min (bands at 39 k-points) on 16 vCPUs (Intel Xeon), summing to 14 min.", "Together these used 28 vCPU-hours."]}}